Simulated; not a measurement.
{"fragment": "AlH2Cp", "formula": "AlC5H7", "abbreviations": {"Cp": "cyclopentadienyl, C5H5"}, "face": "θ-CuAl₂(001)", "about": "Part of a network of reactions for the thermal atomic layer deposition of CuAl2 on itself. The slab was cut from the crystal at rev-vdW-DF2's lattice (a = 6.044, c = 4.870 Å), and is 7.1 Å thick, with its lowest 55% of atoms held and Al outermost. In rev-vdW-DF2 it had the lowest surface energy of 29 endings of 9 low-index faces that aren't polar, each in its smallest cell, at chemical potentials midway between those of the film's equilibria with its two neighbouring solids. In rev-vdW-DF2's tests of this slab with Cl, CO and an adatom, a finer k-mesh than the energies' moved an energy of adsorption by up to 0.07 eV (5.8%), a wider cell (where the site was the same) by 0.02 eV (1.8%), and more held layers by 0.10 eV (8.0%), where the percentages are of those energies' mean size. The film is taken to be this form of the crystal, though it may grow in another, or be amorphous.", "method": "Plane-wave PAW DFT. rev-vdW-DF2 made the structures and vibrations, from starts that learned potentials proposed, and r²SCAN+rVV10, optB88-vdW and RPBE are single points on those structures. optB88-vdW is close kin to rev-vdW-DF2, so their agreement shows little, and RPBE has no dispersion, so it binds large fragments too weakly. A star marks what is adsorbed. Each fragment is alone in its cell on a clean face, where a film that grows is crowded and rough. Energies are electronic, with no zero-point energy unless they say so. The slab is Al64Cu24, with its lowest 48 atoms held, in a cell of 1.46 nm² by 25 Å, with a dipole correction. Its k-mesh is 3×3 for structures and 3×3 for energies, which are extrapolated from a Gaussian smearing of 0.2 eV. Each energy had a search for lower electronic states. rev-vdW-DF2's also tested for a magnet, and the other methods have spin only where it found one. Free molecules and solids were relaxed in rev-vdW-DF2 too, in cells and meshes of their own, and each method has one cutoff for them and the slab. Atoms count as bonded within 1.22 times the sum of their covalent radii plus 0.1 Å, and hollows of different stacking aren't told apart. Wavenumbers are with the slab held still, so by the reduced mass the stretch of a bond to one of its atoms is too low, by up to about half where that atom is much the lighter.", "search": "The learned potential PET-MAD relaxed 112 starts, which were made by docking it at random sites. It then tried 96 changes to the lowest. Another learned potential relaxed 144 more starts. DFT relaxed 5 of the proposed structures.", "known_errors": ["Against 9 binding energies of H, O and small molecules on Ru, Rh and Ir, derived from measurements, the mean absolute error was 0.33 eV (29% of the mean size) in rev-vdW-DF2, 0.49 (43%) in r²SCAN+rVV10, 0.33 (29%) in optB88-vdW and 0.29 (25%) in RPBE. In rev-vdW-DF2, all of them were too strong. RPBE's error is mostly that of NH₃ and two alkanes, which it binds too weakly or not at all. In rev-vdW-DF2, 7 differences between them of over 0.2 eV (0.61 on average) were 25% off, and 100% had the right sign. So rev-vdW-DF2 missed our pass mark (0.2 eV and 25%, with differences under 50% off and 85% right in sign). Trends between faces are barely tested. No measured case had a halogen, a precursor or a large ligand, or was on Mo or a compound.", "In all 26 whole reactions that were checked against tabulated enthalpies (of metal halides, carbonyls and RuO₄), all four methods put the way from the gaseous precursor to the film too far uphill, by a mean 1.6 to 1.9 eV a molecule (47% to 57% of the mean size). Their spread doesn't show this error, and how it's shared among the steps is unknown.", "A random 75 early fragments were searched again, about three times as hard and from another seed. In rev-vdW-DF2 that found a state over 0.1 eV lower (3% of a mean formation energy) in 6 of them, by at most 0.8 eV. The larger ones among them had had about 50 to 65 starts on PET-MAD, where later ones have 112."], "first_starts_that_became_something_else_on_PET-MAD": {"AlH(Cp)* + H*": 3, "AlH(CpH)*": 1}, "adsorption_energy_eV": {"reaction": "AlH2Cp(g) → AlH2(Cp)*", "rev-vdW-DF2": -1.75, "r²SCAN+rVV10": -2.02, "optB88-vdW": -1.76, "RPBE": -1.11, "range": "0.91 eV, 55% of their mean size (0.27 eV without RPBE)", "signs": "agree"}, "formation_energy_eV": {"reaction": "Al(solid) + 5 CH4(g) → AlH2(Cp)* + 6.5 H2(g)", "rev-vdW-DF2": 4.83, "r²SCAN+rVV10": 5.4, "optB88-vdW": 4.64, "RPBE": 6.05, "range": "1.41 eV, 27% of their mean size (0.76 eV without RPBE)", "signs": "agree"}, "desorption": {"about": "Whole, by detailed balance with an ideal gas, assuming that every collision sticks with no barrier, on 15 sites a nm². It may react sooner. The adsorbate's atoms vibrate harmonically on a rigid slab, with imaginary modes and those under 50 cm⁻¹ raised to that, which understates the entropy of what is loosely bound.", "°C": [200, 300, 400], "rev-vdW-DF2_zero_point_change_on_adsorbing_eV": 0.04, "free_energy_of_adsorption_at_10_Pa_eV": {"rev-vdW-DF2": [-0.41, -0.14, 0.12], "r²SCAN+rVV10": [-0.68, -0.41, -0.15], "optB88-vdW": [-0.43, -0.16, 0.11], "RPBE": [0.23, 0.5, 0.76]}, "log10_rate_constant_per_s": {"rev-vdW-DF2": [-0.5, 2.6, 4.7], "r²SCAN+rVV10": [-3.3, 0.3, 2.8], "optB88-vdW": [-0.6, 2.5, 4.6], "RPBE": [6.4, 8.2, 9.5], "range": [9.7, 7.9, 6.7], "range_without_RPBE": [2.8, 2.3, 1.9]}}, "in_rev-vdW-DF2": {"bonded": "Al to 3 Al; H to 1 Al (×2)", "bonds_to_the_slab_Å": {"Al1–Al(s)": [2.59, 2.77, 3.08], "H12–Al(s)": [1.71], "H13–Al(s)": [1.75]}, "own_bonds_Å": {"Al1–C2": 2.31, "Al1–C4": 2.5, "C2–C4": 1.42, "Al1–C6": 2.46, "C4–C6": 1.42, "Al1–C8": 2.25, "C6–C8": 1.42, "Al1–C10": 2.15, "C2–C10": 1.43, "C8–C10": 1.43, "Al1–H12": 1.82, "Al1–H13": 1.77}, "bader_charge_e": "not given, as its basins were doubtful", "work_function_eV": {"clean": 4.06, "with_it": 3.82}, "largest_move_of_a_slab_atom_Å": 0.42, "wavenumbers_cm-1": "34 39 42 96 136 149 184 197 439 480 585 594 629 763 769 800 832 839 863 878 997 998 1012 1031 1050 1053 1114 1243 1318 1340 1354 1395 1422 1425 3119 3126 3136 3139 3149", "poses_and_their_eV_above_it_on_the_structures_mesh": [["Al to 3 Al; H to 1 Al (×2)", 0.0], ["Al to 4 Al and 1 Cu; C to 1 Al (×3); H to 1 Al (×2)", 0.03], ["Al to 4 Al and 1 Cu; C to 1 Al (×2); H to 1 Al (×2)", 0.07]], "structure_Å": "Al1 0.00 0.00 2.18; C2 1.05 1.24 3.82; H3 2.13 1.39 3.76; C4 0.05 2.17 3.43; H5 0.23 3.14 2.96; C6 -1.21 1.57 3.63; H7 -2.17 2.01 3.37; C8 -1.01 0.28 4.17; H9 -1.79 -0.44 4.45; C10 0.40 0.06 4.30; H11 0.88 -0.82 4.72; H12 1.46 -1.05 1.86; H13 -1.03 -1.40 1.84; Al(s) 1.64 -0.95 0.16; Al(s) -1.56 -1.79 0.22; Al(s) -0.40 1.15 -0.10"}, "run_times": ["a search for a fragment's poses with the learned potential PET-MAD (101 atoms): 747 s on 16 vCPUs (Intel Xeon).", "relaxations with a learned potential, and not DFT (101 atoms): 29 s on one shared H100.", "rev-vdW-DF2 relaxation of a slab, 6 runs (88 to 101 atoms): 45 to 541 s each on 16 vCPUs (AMD EPYC, Intel Xeon).", "rev-vdW-DF2 single point on a slab, with a search for lower electronic states, 4 runs (88 to 101 atoms): 29 to 2,584 s each on 16 vCPUs (AMD EPYC, Intel Xeon).", "r²SCAN+rVV10 single point on a slab, with a search for lower electronic states, 2 runs (88 to 101 atoms): 112 to 175 s each on 16 vCPUs (AMD EPYC).", "optB88-vdW single point on a slab, with a search for lower electronic states, 2 runs (88 to 101 atoms): 32 to 65 s each on 16 vCPUs (AMD EPYC).", "RPBE single point on a slab, with a search for lower electronic states, 2 runs (88 to 101 atoms): 34 to 278 s each on 16 vCPUs (AMD EPYC, Intel Xeon).", "rev-vdW-DF2 force constants of an adsorbate by finite differences in the DFT code, 3 runs (101 atoms): 523 to 1,683 s each on 16 vCPUs (AMD EPYC, Intel Xeon)."]}